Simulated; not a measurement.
{"formula": "YPO4·2H2O", "space_group": "C2/c", "property": "lattice thermal conductivity", "of": {"temperature_K": 600}, "method": {"name": "the phonons' Boltzmann equation with three-phonon, four-phonon and isotope scattering, and wave-like tunnelling between branches, on forces from r²SCAN+rVV10", "program": "The DFT code, phono3py 4.13 and FourPhonon 1.3, with our own scripts for the force constants", "known_error": "In our tests near 300 K, some in PBEsol, crystals that were too anharmonic for this method or had imaginary modes came out at 0.3 to 4 times the measured value."}, "notes": ["The crystal is taken as perfectly ordered, and any mixing of its elements on one kind of site, as in a solid solution, would usually lower the conductivity, and greatly if their masses differ widely.", "An element's sites are numbered in the order in which the structure lists them.", "Wavevectors q are in the reciprocal axes of the conventional cell. After ≡ comes the shortest equivalent one.", "The remaining notes are on the crystal's structure and ground state.", "The gap in r²SCAN+rVV10 is typically 20 to 30% too narrow, by our tests."], "caution": "Some of these results are doubtful; see the notes after them.", "values": {"conductivity_W_per_m_K": null}, "structure": {"cell": {"a": 6.136, "b": 14.89, "c": 5.551, "beta": 116.04}, "sites": [["Y", "4e", 0, 0.1697, 0.25], ["H", "8f", 0.2478, 0.0847, 0.7638], ["H", "8f", 0.2484, 0.0013, 0.5868], ["P", "4e", 0, 0.6696, 0.25], ["O", "8f", 0.0871, 0.2719, 0.5806], ["O", "8f", 0.2213, 0.0666, 0.5821], ["O", "8f", 0.2243, 0.3873, 0.922]], "relaxed_in": "r²SCAN+rVV10", "starting_structure": "a calculated one from the Materials Project"}, "ground_state": {"method": "r²SCAN+rVV10", "program": "dft", "energy_above_hull_meV_per_atom": 10, "magnetic_order": "none"}, "notes_on_the_results": {"notes": ["The conductivity isn't settled, since the calculation gives its phonons a mean width of 27.6% of their frequencies, counting none as over 100%, which is too wide for the method, whose limit is 8%. That width may be the method's error, since the crystal has stiff bonds, with phonons up to 3504 cm⁻¹, and where such bonds swing, as in a molecular ion, this method can overstate four-phonon scattering. Without four-phonon scattering, whose calculated rates are unsure once they are so high, the mean width would be 4.6%. The fitted force constants give no imaginary phonon.", "Much of the heat would pass by tunnelling between modes, which this method overestimates in a crystal of weakly bound layers, chains or molecules. The solution itself came to 1.99 W/(m K), as a mean over directions. That and the figures below may be far off, and count as no values. In our tests, crystals that were too anharmonic mostly came out at 0.4 to 0.9 times their measured conductivities, but CuI at 4 times. The force constants were fitted to the forces in 70 randomly displaced supercells, with Born charges found by perturbation theory with r²SCAN.", "By direction, the solution came to 1.89 W/(m K) along a, 2.01 along b and 2.30 along c, and its principal values are 1.64, 2.01 and 2.32. The lowest lies 11° from the normal to b and c. The lowest isn't settled, since much of it is tunnelling between modes, which this method overestimates across weakly bound layers or chains.", "The heat capacity is 3.25 MJ/(m³ K). In displacements as large as classical thermal motion's, the cubic forces are 21% of the harmonic ones. The strongest bonds set that figure, which says little of a loosely held atom. Over all the modes, most of which carry little heat, the phonons' widths are on average 27.6% of their frequencies, and would be 4.6% without four-phonon scattering. Four-phonon collisions make 54% of the scattering of those that carry the heat.", "Half of the heat is carried by phonons below 72 cm⁻¹, and nine tenths below 280, in a spectrum that reaches 3504 and whose widest gap runs from 1722 to 3272. Half is carried by free paths of over 3.3 nm, in modes that hold 1.0% of the heat capacity. Half is carried by phonons that are faster than 3.0 km/s, and half by those that live longer than 1.0 ps. These medians follow whichever modes still carry the heat, so more scattering can raise them.", "By frequency, in steps of 200 cm⁻¹ from zero, the shares of the heat are 85, 7, 1, 0, 0 and 6%. By branch, counted from the lowest at each wavevector, the first 6 carry 22, 26, 24, 4, 2 and 1%, and the other 66 together 21%.", "These are the 8 modes with the largest shares of the heat on this mesh of 294 wavevectors, each with its number of equivalent wavevectors, its frequency, speed and lifetime, and their joint share: branch 3 at q = (0, 1/3, 0), ×2, 46 cm⁻¹, 6.0 km/s, 4.8 ps, 4.7%; branch 3 at q = (0, 0, 1/7), ×2, 56 cm⁻¹, 5.8 km/s, 3.5 ps, 3.8%; branch 3 at q = (1/7, 0, 0), ×2, 59 cm⁻¹, 7.2 km/s, 1.7 ps, 2.7%; branch 2 at q = (1/7, 0, 0), ×2, 29 cm⁻¹, 3.4 km/s, 6.0 ps, 2.1%; branch 3 at q = (1/7, 1/3, 0), ×4, 65 cm⁻¹, 6.1 km/s, 1.1 ps, 2.0%; branch 2 at q = (0, 0, 1/7), ×2, 31 cm⁻¹, 3.2 km/s, 5.7 ps, 1.9%; branch 3 at q = (0, 1/3, 1/7), ×4, 69 cm⁻¹, 4.7 km/s, 1.6 ps, 1.8%; branch 1 at q = (0, 0, 1/7), ×2, 29 cm⁻¹, 3.2 km/s, 5.2 ps, 1.7%. The modes nearest Γ also stand for the longer waves that the mesh misses, so their shares, and those of the lowest frequencies, depend on the mesh. The four-phonon rates are sampled at random, so the lifetime and share of a mode that is scattered mostly that way can be far off.", "It would be 66% higher without four-phonon scattering, the same with one isotope of each element, and the same by relaxation times. Tunnelling between modes gives 63% of it, or 1.3 W/(m K), which is left out of the shares of the heat above. Our own correction for the longest sound waves, which phono3py's mesh samples poorly, gives 5% of the conductivity. In grains of 100 nm, whose walls scatter every phonon, it is 1.94 W/(m K), or 97% as much. That includes 1.3 W/(m K) of tunnelling, which was calculated again with the walls' scattering added to the modes' widths. Of the heat in those grains, tunnelling aside, half is carried below 75 cm⁻¹ and nine tenths below 297, and the lowest three branches carry 70%. Tunnelling isn't calculated again for the mean values without four-phonon scattering and with one isotope of each element, but is held at 1.3 W/(m K).", "By the fitted force constants, the lowest optical mode at Γ is 101 cm⁻¹, with 95% of its kinetic energy on O (38% on O1 and 32% on O2); and the lowest mode of the waves that double the cell, at the zone-boundary point q = (1, 0, 0) ≡ (0, 1, 0), is 32 cm⁻¹, moving the atoms mostly along a, with 45% of its kinetic energy on Y, 40% on O (15% on O3 and 13% on O1) and 13% on P. Under 40 cm⁻¹ the fit can be off by tens of cm⁻¹, and can hide a weak instability. A mode can be low because its atoms are heavy, so these shares needn't show which atom is held most loosely.", "At 600 K its phonons are strongly damped. Heat then also shifts their frequencies, which is left out, and can change the value by a third or more. The widths and the four-phonon share may be too high, and the conductivity too low, since the crystal has stiff bonds, with phonons up to 3504 cm⁻¹, and where such bonds swing, as in a molecular ion, this method can overstate four-phonon scattering. Hydrogen's zero-point motion is large, and its effect on the force constants is left out. In our test, r²SCAN gave LiH 1.5 times its measured conductivity, and NaH 3 times a pressed pellet's.", "A separate calculation of its harmonic spectrum, by frozen waves, found no imaginary mode at its own wavevectors."]}, "run_times": {"this_property": ["Drawing of randomly displaced supercells: 2 s on 4 vCPUs (AMD EPYC).", "r²SCAN+rVV10 single point, 74 runs: from 4 s (72 atoms, 4 k-points) to 18 s (120 atoms, 2×2×2 k-mesh) on 16 vCPUs (AMD EPYC), summing to 12 min.", "r²SCAN DFPT permittivity and Born charges with their ground state (24 atoms, 48 k-points, further k-points of its own for the field's response): 12 s on 16 vCPUs (AMD EPYC).", "phono3py and FourPhonon, phonon Boltzmann transport with three-phonon scattering and randomly sampled four-phonon processes, after a fit of force constants to given forces (24 atoms, 294 three-phonon q-points): 8.0 min on 16 vCPUs (AMD EPYC).", "Together these used 5.5 vCPU-hours."]}}